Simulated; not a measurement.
{"series": "Capture at the levels of C_Si–v_Si in β-Si₃N₄", "what_changes": "the charge", "about": "These values are gathered from the members' own records, and the series may have further members that aren't given here. A pair of members is compared in the methods that have both. The methods disagree on it if two put it in opposite orders, each by more than any stated margin, and it's otherwise too close to tell if one is within that margin. Signs are counted likewise. A percentage is null where the mean size is within the margin. Agreement between methods doesn't show that they're right.", "quantities": [{"quantity": "the level above the valence band, in eV", "methods_and_checks": ["DFT, in supercells of 120 to 224 sites, with the screened hybrid HSE06, r²SCAN with 1/ε∞ of exact exchange (DD-r²SCAN), the middle-range hybrid HISS and plain r²SCAN. Each has its own band edges and its own curves, along the line between the two charges' minima. A small v is a vacancy. HSE06's levels passed their lab check, missing 55 measured ones, mostly in Si, Ge and GaN, by 0.13 eV on average (10% of the gap), while HISS's and r²SCAN's failed it. HSE06's differences within a host missed by 0.14 eV, nearly their own mean size, its only three in oxides were about 0.4 eV too shallow, and no gate oxide or silicon nitride was checked."], "members": [{"member": "(+2/+1)", "note": "Its own record has further notes. It's outside the gap in r²SCAN. The search for starts, in HSE06 or r²SCAN, met a state well under its own lowest C_Si–v_Si(+2), at this charge or another, in which the host had rearranged further or another defect had formed. That state wasn't taken as a start. The search for starts, in HSE06 or r²SCAN, met a state well under its own lowest C_Si–v_Si(+1), at this charge or another, in which the host had rearranged further or another defect had formed. That state wasn't taken as a start.", "DD-r²SCAN": 0.52, "HISS": 0.47, "r²SCAN": -0.45}, {"member": "(+1/0)", "note": "Its own record has further notes. The search for starts, in HSE06 or r²SCAN, met a state well under its own lowest C_Si–v_Si(+1), at this charge or another, in which the host had rearranged further or another defect had formed. That state wasn't taken as a start.", "HSE06": 0.86, "DD-r²SCAN": 1.49, "HISS": 1.42, "r²SCAN": 0.26}, {"member": "(-1/-2)", "HSE06": 2.28, "DD-r²SCAN": 2.8, "HISS": 2.7, "r²SCAN": 1.7}, {"member": "(-2/-3)", "note": "-3 is never the stable charge. Its own record has further notes.", "HSE06": 3.65, "DD-r²SCAN": 3.97, "HISS": 4.18, "r²SCAN": 2.69}]}, {"quantity": "the mean of the two charges' relaxation energies, in eV"}, {"quantity": "the classical barrier to capturing an electron, in eV, where the level is in the gap and the curves give one under 2.5", "methods_and_checks": ["DFT, in supercells of 120 to 224 sites, with the screened hybrid HSE06, r²SCAN with 1/ε∞ of exact exchange (DD-r²SCAN), the middle-range hybrid HISS and plain r²SCAN. Each has its own band edges and its own curves, along the line between the two charges' minima. A small v is a vacancy. These missed their lab check: half of 16 in HSE06 were 0.12 to 2.3 eV where the measured activation energy is under 0.09, so a high one doesn't show that the real capture is slow."], "members": [{"member": "(+2/+1)", "note": "Its own record has further notes. HSE06's is over 2.5."}, {"member": "(+1/0)", "note": "Its own record has further notes. HSE06's is over 2.5."}, {"member": "(-1/-2)"}, {"member": "(-2/-3)", "note": "-3 is never the stable charge. Its own record has further notes. HSE06's, DD-r²SCAN's, HISS's and r²SCAN's rest on an extended curve.", "DD-r²SCAN": 0.02, "r²SCAN": 0.08}]}, {"quantity": "the classical barrier to capturing a hole, in eV, where the level is in the gap and the curves give one under 2.5", "methods_and_checks": ["DFT, in supercells of 120 to 224 sites, with the screened hybrid HSE06, r²SCAN with 1/ε∞ of exact exchange (DD-r²SCAN), the middle-range hybrid HISS and plain r²SCAN. Each has its own band edges and its own curves, along the line between the two charges' minima. A small v is a vacancy. These missed their lab check: half of 16 in HSE06 were 0.12 to 2.3 eV where the measured activation energy is under 0.09, so a high one doesn't show that the real capture is slow."], "members": [{"member": "(+2/+1)", "note": "Its own record has further notes."}, {"member": "(+1/0)", "note": "Its own record has further notes. HSE06's, DD-r²SCAN's and r²SCAN's rest on an extended curve.", "HSE06": 0.0}, {"member": "(-1/-2)", "note": "HSE06's, DD-r²SCAN's and HISS's rest on an extended curve."}, {"member": "(-2/-3)", "note": "-3 is never the stable charge. Its own record has further notes. HSE06's is not found, as the level stops moving."}]}]}